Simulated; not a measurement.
{"formula": "Ag2AuZn2", "space_group": "Immm", "property": "relaxed structure and formation energy", "method": {"name": "r²SCAN", "program": "dft", "known_error": "On alloys and other crystals with few anions or none in our tests, it missed measured formation enthalpies by 0.05 eV per atom and volumes by 1.5% on average. Its competing phases and elements may have used any of our builds. Put on one zero, their energies agreed within 0.13 meV per atom in nine of ten, but about one magnetic run in fifty ended in another state."}, "notes": ["A learned potential took the relaxation's first steps, and DFT finished it. No distortion of lower symmetry was looked for, except any that an order of spins or orbitals brings, so the crystal may be unstable against one.", "The values with spin–orbit coupling rest on a further run, with no atom moved. All the others leave it out.", "The hull is built from a list of measured and predicted phases of these elements, in the same method. Most of those were relaxed by a learned potential and then loosely by DFT, which in a few left the potential's cell as it was.", "In our tests the cohesive energies of 22 transition metals missed by 0.4 eV per atom on average, and a compound carries its elements' errors in proportion.", "The states at the Fermi level are averaged over about 0.1 eV.", "The formation energy is relative to fcc Ag, fcc Au and hcp Zn."], "values": {"formation_energy_eV_per_atom": -0.047, "energy_above_hull_meV_per_atom": 80, "cohesive_energy_eV_per_atom": 2.47, "band_gap_eV": 0.0, "states_at_fermi_level_per_eV_per_atom": 0.25, "unenhanced_sommerfeld_coefficient_mJ_per_K2_per_mol_of_atoms": 0.6, "density_g_per_cm3": 10.86, "volume_Å3_per_atom": 16.62, "magnetic_order": "none", "formation_energy_with_spin_orbit_eV_per_atom": -0.05, "band_gap_with_spin_orbit_eV": 0.0, "states_at_fermi_level_with_spin_orbit_per_eV_per_atom": 0.25, "dimensions_of_bonding": 3, "is_polar": false, "nearest_neighbours_Å": {"Zn–Zn": 2.5, "Au–Zn": 2.61, "Ag–Zn": 2.71}, "neighbours": {"Ag": "6 Zn (2 at 2.71 and 4 at 2.76 Å), 1 Ag at 2.85 Å and 4 Au (2 at 2.93 and 2 at 3.24 Å)", "Au": "4 Zn at 2.61 Å and 8 Ag (4 at 2.93 and 4 at 3.24 Å)", "Zn": "1 Zn at 2.50 Å, 2 Au at 2.61 Å and 6 Ag (2 at 2.71 and 4 at 2.76 Å)"}, "lowest_mixture_of_other_formulas": [{"formula": "AgAuZn2", "space_group": "Fm-3m", "share_of_atoms": 0.8, "formation_energy_eV_per_atom": -0.158, "structure_is_from": "the Materials Project"}, {"formula": "Ag", "share_of_atoms": 0.2}], "energy_above_that_mixture_meV_per_atom": 80}, "structure": {"cell": {"a": 4.007, "b": 5.827, "c": 7.12}, "sites": [["Ag", "4i", 0, 0, 0.3001], ["Au", "2b", 0, 0.5, 0.5], ["Zn", "4g", 0, 0.2859, 0]], "relaxed_in": "r²SCAN", "before_relaxation": {"source": "a calculated one from the Alexandria database", "space_group": "Immm", "cell": {"a": 4.187, "b": 5.64, "c": 7.308}, "sites": [["Ag", "4i", 0, 0, 0.3047], ["Au", "2b", 0, 0.5, 0.5], ["Zn", "4g", 0, 0.2798, 0]]}}, "notes_on_the_results": {"notes": ["Another structure of this formula, one from Alexandria in space group C2/m, lies 47 meV per atom below the crystal. That structure has a formation energy of −0.094 eV per atom and 16.0 Å³ per atom, and is listed with 10 atoms in its primitive cell. On its own mesh of k-points, that structure's gap is zero in r²SCAN.", "No lower state came from starting with parallel spins."]}, "run_times": {"relaxation_and_ground_state": ["The learned potential PET-MAD, first guess at the structure, which DFT may not use (5 atoms): 13 s on 4 vCPUs (AMD EPYC).", "r²SCAN single point, 5 runs (5 atoms): from 9 s (96 k-points, spin-polarised) to 25 s (1,215 k-points) on 4 vCPUs (Intel Xeon), summing to 68 s.", "r²SCAN relaxation (5 atoms, 576 k-points, 4 steps): 17 s on 4 vCPUs (Intel Xeon).", "r²SCAN relaxation (5 atoms, 1,215 k-points, 6 steps): 14 s on 16 vCPUs (Intel Xeon).", "r²SCAN single point with band energies (5 atoms, 600 k-points, bands at 424 k-points): 23 s on 4 vCPUs (Intel Xeon).", "r²SCAN single point with density of states (5 atoms, 256 k-points, 2,048-point k-mesh for the density of states): 12 s on 4 vCPUs (Intel Xeon).", "r²SCAN+SOC single point with density of states (5 atoms, 256 k-points, 2,048-point k-mesh for the density of states): 48 s on 16 vCPUs (Intel Xeon).", "Together these used 25 vCPU-minutes."]}}